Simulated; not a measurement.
{"material": "amorphous SiO₂/largely crystalline HfO₂ with an oxide layer of Nd", "family": "dipole layers between amorphous silica and largely crystalline hafnia", "design": {"dopant": "Nd", "codopant": null, "share": 50}, "added_cations_1e14_per_cm2": {"Nd": 7.26}, "method": "Learned potentials made this structure. NEP89 quenched the two films, and PET-MAD relaxed them, and then, with every mass set to 25 u, melted the middle of the stack at 5000 K, held it at 3200 K for 4.5 ps, cooled it to 1400 K in 9 ps and then to 100 K, and relaxed it. r²SCAN in our DFT code at 500 eV (PAW, Γ point, dipole correction) then relaxed it for up to 12 steps, towards 0.12 eV/Å. Atoms tagged 0 stayed where the potentials put them, and those tagged 2 moved as one body. The undoped stacks' and crystalline oxides' values were calculated beforehand in our DFT code, with the same PAW files. A threshold shift is the vacuum step of a blank, which is the same stack with a layer of HfO₂, less this stack's. The learned potential is poor for open 4f shells, so it melted La in place of Nd, and only the DFT relaxation tells the two apart. There Nd is trivalent, with its 4f electrons held in the core, so their levels are left out of the gap.", "check_against_measurements": "This method missed its check: for six elements, differences between mean shifts were 0.32 V off, where 0.25 was allowed and predicting no change gives 0.44. That supports a large change's direction, and not its size. The other quantities are unchecked. No measured shift was compared for Nd.", "limits": "There is no silicon channel, gate metal or fixed charge, and the layer was put at the interface by hand. The potentials have no explicit long-range electrostatics. PET-MAD's energies favour large dipoles more than r²SCAN's do, so it probably exaggerates differences between layers. The slab's free faces can set its gap. The melt's height is fixed by an assumed volume for each oxide, which the added thickness mostly repeats.", "note": "This is one small glass. Its step scatters from glass to glass by 0.6 to 1.2 V, depending on the layer, so only the mean of many is a prediction. A state's shares are as our DFT code divides it among the atoms, and another division would give other shares.", "caution": "Some of these results are doubtful; see the notes after them.", "zero_of_the_shifts": "The blank only adds HfO₂ to HfO₂, which should shift nothing, yet its vacuum step lies 0.26 ± 0.05 V from that of the stack with no layer, for an unknown cause. So the zero of these shifts is unsure by about that much, and those from the blank were mostly more negative than the measured ones.", "threshold_shift_of_all_cells_V": {"mean": -0.508, "standard_error": 0.069, "cells": 127, "mean_from_the_stack_with_no_layer": -0.242}, "r2SCAN": {"vacuum_step_hafnia_less_silica_eV": -0.749, "slab_gap_eV": 3.615, "highest_filled_state_shares": {"O": 0.95, "Si": 0.01, "Hf": 0.0, "Nd": 0.04}, "lowest_empty_state_shares": {"O": 0.4, "Si": 0.0, "Hf": 0.6, "Nd": 0.0}, "threshold_shift_V": -0.048, "largest_force_left_eV_per_angstrom": 0.087, "dopants": {"Nd": {"effective_coordination_number": 5.41, "oxygen_bond_angstrom": 2.38, "share_of_its_oxygens_on_Si": 0.6, "share_of_its_oxygens_on_Hf": 0.43}}, "Si_O_Si_bridges": 38, "oxygens_on_one_Si": 19, "O_O_bonds": 0}, "structure_from_the_learned_potentials": {"cell_angstrom": [10.5, 10.5, 29.0], "elements": "O Si O O Si O O O Si O O O Si Si O O Si O O Si Si Si O O O O O O O Si Si O O Si O Si Si O Si O O O O O O O Si O O Si O Si O Si O Si O O O Si O O O Si O O Si Si O O O O O O Hf O O Hf O Hf O Hf O O Hf O O O O O O Hf O O Hf Hf O O Hf O Hf O O O O O O Hf Hf Hf O Hf O Hf Hf O Hf O O O O Hf O O O Hf Hf O O Hf O O O Hf O O Hf O O O Hf O O O Nd O O O Nd O O Nd Nd O O Nd Nd O O O O Nd Nd O", "tags": "11101001111001111000000001101101110011010000100011111010011010010000101122212222121121212211212111112211211111222112112211221221122212111222122111111111111111111111", "positions_angstrom": [[9.884, 2.498, 16.747], [8.711, 5.988, 15.544], [6.078, 6.309, 8.887], [5.727, 4.44, 7.199], [4.415, 8.773, 11.296], [9.86, 3.636, 5.8], [4.069, 10.345, 7.538], [9.383, 9.213, 10.445], [2.118, 2.0, 13.944], [7.116, 4.091, 9.71], [4.877, 10.281, 17.97], [3.89, 1.062, 5.196], [5.192, 7.603, 5.984], [5.947, 0.839, 10.92], [9.646, 5.119, 9.671], [3.644, 5.475, 9.144], [0.617, 5.547, 9.161], [2.062, 2.992, 5.548], [9.553, 6.292, 5.958], [6.739, 4.906, 8.357], [4.602, 10.347, 5.993], [10.162, 10.208, 6.426], [0.714, 2.523, 7.736], [4.682, 3.587, 5.112], [3.867, 2.398, 7.454], [7.276, 6.003, 16.44], [2.123, 1.66, 12.312], [0.279, 1.008, 5.628], [9.016, 2.517, 9.035], [8.913, 9.032, 9.003], [3.622, 2.554, 5.835], [1.404, 6.417, 10.358], [4.658, 1.477, 11.728], [5.161, 9.08, 16.807], [6.201, 0.14, 6.16], [4.479, 6.776, 8.827], [2.579, 5.15, 10.324], [0.447, 2.093, 14.292], [4.22, 1.172, 8.48], [3.089, 1.217, 9.67], [7.399, 4.626, 5.224], [4.439, 8.884, 5.286], [8.222, 4.952, 7.671], [5.248, 6.187, 5.189], [5.643, 1.167, 9.304], [1.017, 6.368, 7.665], [5.783, 4.693, 5.607], [9.318, 7.638, 8.293], [3.191, 4.793, 11.706], [9.908, 1.478, 15.44], [3.166, 9.817, 11.487], [3.166, 0.947, 11.288], [2.55, 3.514, 14.351], [8.778, 4.847, 6.124], [5.777, 9.693, 11.124], [7.301, 9.563, 6.663], [8.658, 9.953, 5.884], [5.734, 5.176, 14.222], [4.646, 7.848, 12.591], [10.303, 7.266, 7.049], [7.275, 1.339, 11.63], [10.142, 0.188, 7.98], [4.367, 7.405, 7.354], [8.705, 3.768, 10.066], [7.586, 9.566, 8.266], [0.325, 8.695, 6.395], [10.347, 1.604, 8.747], [0.586, 2.57, 6.12], [8.875, 3.527, 11.641], [6.732, 8.081, 6.261], [0.346, 1.163, 10.181], [4.182, 7.91, 9.937], [8.751, 9.352, 21.874], [5.252, 6.63, 22.073], [1.753, 8.104, 23.459], [6.953, 5.213, 20.273], [3.494, 1.708, 23.883], [10.499, 0.267, 22.353], [5.245, 4.1, 21.877], [10.499, 5.516, 22.36], [8.719, 7.814, 18.272], [5.254, 8.103, 23.464], [3.417, 5.205, 19.983], [10.348, 2.701, 19.59], [7.0, 0.266, 22.36], [1.567, 5.122, 18.13], [6.998, 1.705, 23.888], [5.402, 5.279, 18.259], [0.002, 9.399, 23.826], [1.75, 6.629, 22.071], [0.025, 8.018, 19.988], [3.443, 1.295, 18.647], [1.748, 1.38, 22.067], [0.576, 9.531, 13.286], [8.746, 2.852, 23.464], [7.126, 6.53, 18.62], [3.556, 10.468, 20.239], [0.081, 5.24, 20.242], [0.152, 1.079, 18.247], [3.606, 7.924, 19.689], [1.746, 2.852, 23.46], [7.005, 9.399, 23.836], [8.526, 7.076, 14.365], [10.062, 6.277, 16.451], [3.501, 6.96, 23.883], [3.946, 8.544, 15.938], [7.107, 2.799, 19.357], [5.278, 3.787, 19.692], [5.61, 4.772, 16.133], [3.332, 6.351, 18.247], [10.498, 1.705, 23.884], [3.5, 5.516, 22.358], [8.751, 6.63, 22.072], [8.716, 9.293, 19.735], [1.695, 3.816, 19.728], [8.749, 1.383, 22.071], [10.41, 6.573, 18.554], [6.959, 7.93, 20.075], [3.504, 9.402, 23.834], [0.003, 6.957, 23.887], [0.078, 0.018, 20.146], [5.326, 9.131, 19.809], [5.257, 9.35, 21.878], [5.25, 1.379, 22.074], [1.866, 2.444, 18.097], [8.753, 8.103, 23.461], [6.999, 5.515, 22.361], [3.467, 2.686, 20.124], [6.917, 10.443, 20.195], [3.499, 0.266, 22.357], [6.989, 4.148, 23.838], [1.756, 9.351, 21.873], [1.444, 6.841, 14.143], [5.246, 2.854, 23.462], [8.758, 5.217, 18.449], [1.869, 10.377, 18.209], [1.8, 9.018, 19.728], [8.74, 4.102, 21.88], [7.004, 6.956, 23.888], [1.746, 4.101, 21.877], [8.714, 3.851, 19.854], [10.492, 4.148, 23.834], [3.495, 4.151, 23.835], [8.794, 0.232, 18.293], [6.932, 1.354, 17.282], [1.547, 4.222, 9.44], [2.72, 0.8, 14.801], [5.572, 7.897, 17.9], [3.491, 5.902, 13.665], [8.505, 1.388, 14.665], [9.039, 4.543, 14.857], [6.758, 8.582, 13.845], [1.747, 9.229, 15.273], [1.694, 7.626, 18.065], [3.667, 5.512, 16.342], [10.241, 7.629, 12.655], [7.444, 3.302, 13.527], [8.411, 9.234, 12.814], [6.428, 3.036, 15.774], [6.398, 9.697, 15.981], [0.053, 0.197, 16.204], [9.68, 0.63, 12.091], [0.916, 4.349, 15.877], [4.908, 2.543, 18.039]]}, "structure_after_r2SCAN": {"cell_angstrom": [10.5, 10.5, 29.0], "elements": "O Si O O Si O O O Si O O O Si Si O O Si O O Si Si Si O O O O O O O Si Si O O Si O Si Si O Si O O O O O O O Si O O Si O Si O Si O Si O O O Si O O O Si O O Si Si O O O O O O Hf O O Hf O Hf O Hf O O Hf O O O O O O Hf O O Hf Hf O O Hf O Hf O O O O O O Hf Hf Hf O Hf O Hf Hf O Hf O O O O Hf O O O Hf Hf O O Hf O O O Hf O O Hf O O O Hf O O O Nd O O O Nd O O Nd Nd O O Nd Nd O O O O Nd Nd O", "tags": "11101001111001111000000001101101110011010000100011111010011010010000101122212222121121212211212111112211211111222112112211221221122212111222122111111111111111111111", "positions_angstrom": [[9.56, 2.289, 16.393], [8.594, 5.81, 15.034], [6.079, 6.306, 8.898], [5.727, 4.44, 7.199], [4.395, 8.761, 11.229], [9.86, 3.636, 5.8], [4.069, 10.345, 7.538], [9.567, 9.261, 10.338], [2.079, 1.967, 13.864], [7.126, 4.079, 9.705], [4.757, 10.145, 17.406], [3.89, 1.062, 5.196], [5.192, 7.603, 5.984], [5.944, 0.795, 10.838], [9.644, 5.084, 9.625], [3.65, 5.482, 9.167], [0.613, 5.533, 9.134], [2.062, 2.992, 5.548], [9.553, 6.292, 5.958], [6.739, 4.906, 8.357], [4.602, 10.347, 5.993], [10.162, 10.208, 6.426], [0.714, 2.523, 7.736], [4.682, 3.587, 5.112], [3.867, 2.398, 7.454], [7.15, 5.862, 15.91], [2.165, 1.683, 12.252], [0.279, 1.008, 5.628], [8.976, 2.476, 8.94], [8.974, 9.083, 8.942], [3.622, 2.554, 5.835], [1.367, 6.409, 10.343], [4.693, 1.452, 11.678], [5.072, 8.938, 16.272], [6.201, 0.14, 6.16], [4.479, 6.776, 8.827], [2.557, 5.139, 10.316], [0.378, 1.995, 14.097], [4.22, 1.172, 8.48], [3.099, 1.206, 9.654], [7.399, 4.626, 5.224], [4.439, 8.884, 5.286], [8.222, 4.952, 7.671], [5.248, 6.187, 5.189], [5.66, 1.156, 9.244], [1.017, 6.368, 7.665], [5.783, 4.693, 5.607], [9.318, 7.638, 8.293], [3.129, 4.748, 11.698], [9.726, 1.302, 15.074], [3.176, 9.812, 11.472], [3.181, 0.939, 11.262], [2.392, 3.507, 14.266], [8.778, 4.847, 6.124], [5.775, 9.659, 11.067], [7.301, 9.563, 6.663], [8.658, 9.953, 5.884], [5.614, 4.937, 13.788], [4.656, 7.767, 12.458], [10.303, 7.266, 7.049], [7.28, 1.331, 11.47], [10.142, 0.188, 7.98], [4.367, 7.405, 7.354], [8.725, 3.716, 10.0], [7.586, 9.566, 8.266], [0.325, 8.695, 6.395], [10.347, 1.604, 8.747], [0.586, 2.57, 6.12], [8.958, 3.387, 11.538], [6.732, 8.081, 6.261], [0.393, 1.228, 10.158], [4.134, 7.958, 9.856], [8.614, 9.132, 21.313], [5.114, 6.41, 21.512], [1.615, 7.884, 22.898], [6.843, 5.002, 19.726], [3.356, 1.488, 23.322], [10.361, 0.047, 21.792], [5.107, 3.88, 21.316], [10.361, 5.296, 21.799], [8.593, 7.628, 17.731], [5.116, 7.883, 22.903], [3.289, 5.003, 19.464], [10.22, 2.511, 19.124], [6.862, 0.046, 21.799], [1.442, 4.955, 17.61], [6.86, 1.485, 23.327], [5.28, 5.125, 17.769], [-0.136, 9.179, 23.265], [1.612, 6.409, 21.51], [-0.097, 7.84, 19.44], [3.282, 1.144, 18.019], [1.611, 1.16, 21.506], [0.544, 9.683, 13.071], [8.608, 2.632, 22.903], [7.004, 6.351, 18.085], [3.418, 10.292, 19.654], [-0.06, 5.054, 19.691], [-0.024, 0.875, 17.804], [3.487, 7.738, 19.137], [1.608, 2.631, 22.9], [6.867, 9.179, 23.276], [8.468, 6.862, 13.819], [9.942, 6.121, 15.928], [3.364, 6.739, 23.322], [3.877, 8.399, 15.386], [6.963, 2.604, 18.791], [5.137, 3.595, 19.143], [5.512, 4.544, 15.676], [3.199, 6.177, 17.735], [10.36, 1.484, 23.323], [3.362, 5.296, 21.797], [8.613, 6.41, 21.511], [8.564, 9.074, 19.192], [1.551, 3.625, 19.191], [8.611, 1.162, 21.51], [10.289, 6.408, 18.014], [6.828, 7.737, 19.547], [3.366, 9.182, 23.274], [-0.135, 6.737, 23.326], [-0.046, -0.185, 19.618], [5.195, 8.965, 19.25], [5.119, 9.13, 21.317], [5.112, 1.158, 21.513], [1.661, 2.282, 17.534], [8.615, 7.883, 22.9], [6.861, 5.295, 21.8], [3.316, 2.482, 19.535], [6.756, 10.26, 19.646], [3.361, 0.046, 21.796], [6.852, 3.928, 23.277], [1.618, 9.131, 21.313], [1.426, 7.106, 13.807], [5.108, 2.634, 22.902], [8.639, 5.028, 17.892], [1.726, 10.191, 17.652], [1.688, 8.836, 19.169], [8.602, 3.882, 21.319], [6.866, 6.736, 23.328], [1.608, 3.88, 21.316], [8.57, 3.658, 19.291], [10.354, 3.928, 23.273], [3.357, 3.931, 23.274], [8.615, 0.04, 17.818], [6.779, 1.166, 16.806], [1.556, 4.226, 9.392], [2.703, 0.815, 14.772], [5.499, 7.774, 17.368], [3.382, 6.008, 13.548], [8.408, 1.245, 14.183], [8.886, 4.328, 14.452], [6.769, 8.401, 13.504], [1.667, 9.186, 14.989], [1.567, 7.471, 17.507], [3.64, 5.473, 15.873], [10.252, 7.765, 12.356], [7.247, 3.162, 13.147], [8.415, 9.219, 12.542], [6.382, 2.836, 15.329], [6.332, 9.571, 15.485], [-0.143, 0.014, 15.81], [9.617, 0.653, 11.972], [0.572, 4.043, 15.564], [4.758, 2.414, 17.455]]}, "notes_on_the_results": {"known_limit": "Where our DFT code holds a lanthanide's 4f shell in the core, it uses pslibrary's PAW files with an added f projector. That projector was set by agreement with VASP, so a repeat in VASP isn't wholly independent. "}, "run_times": ["melt and quench of 2 cells with the learned potential PET-MAD, 64 runs (164 atoms): 2,869 to 5,592 s each on 4 vCPUs (AMD EPYC, Intel Xeon).", "r²SCAN relaxation in our DFT code, 127 runs (164 atoms): 146 to 1,504 s each on 16 vCPUs (AMD EPYC, Intel Xeon).", "HSE06 single point in our DFT code, 4 runs (164 atoms): 504 to 680 s each on 16 vCPUs (AMD EPYC, Intel Xeon)."]}